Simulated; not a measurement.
{"formula": "Bi4In2S9", "space_group": "P-3c1", "property": "doping limits", "method": {"name": "r²SCAN+rVV10 supercells of the charged native defects, at one k-point, corrected for their size, and set against HSE06's band edges", "program": "VASP 6.6.1, with our DFT code for the band edges and the permittivity, and pydefect 0.10.1 for the correction", "known_error": "Where two crystals' limits differed by 0.75 eV or more, the one with the lower value had reached the higher measured carrier density in 26 of 26 p-type pairs, mostly against three oxides, and 36 of 47 n-type ones, and in wide gaps the limits can be too hopeful by 0.7 eV or more."}, "notes": ["The limits are from vacancies of Bi, In and S; interstitial Bi, In and S; the antisites S on Bi, S on In, Bi on In, In on S, Bi on S and In on Bi. Net charges are in brackets, with any spin. With its electrons paired, each is taken at its usual charges, or, if it has none, at growing charges of both signs, up to one that is too great for it, and beyond 4 only as far as its ions' full charges lead. Unpaired electrons are tried where one of those states has a level for them. A listed state needn't be the defect's stable one anywhere in the gap, and at a high charge may include carriers that the host traps beside it. The supercell has 90 atoms, and its images lie 11.9 Å apart. There, at one mean-value k-point, away from Γ, VASP relaxed 64 defect structures with PBEsol, and then, with r²SCAN+rVV10, each defect's best at each charge that it held. A relaxation stops, often at its first step in the second functional, once it is predicted to gain under 4 meV more in the first or 8 meV in the second, and that gain is counted. One that runs out of steps may have up to 50 meV left. The size correction (after Kumagai and Oba) uses a static permittivity of 36 to 42 by axis.", "A limit is the Fermi level at which the first of these native defects costs nothing, and says nothing of whether a dopant dissolves or is shallow.", "The remaining notes are on the crystal's structure and ground state.", "The ground state's band edges weren't searched for again with spin–orbit coupling, so its gap with that may be too wide. The ground state's two gaps alone don't show whether spin–orbit coupling has inverted the bands.", "Without spin–orbit coupling, the gap in r²SCAN+rVV10 of a compound of Pb, Bi or Po can be far wider than the real one, as it is in PbTe and Bi₂Te₃.", "With spin–orbit coupling a gap in r²SCAN+rVV10 is usually too narrow, unless the bands are inverted, so it needn't be nearer the real one than the gap without."], "caution": "Some of these results are doubtful; see the notes after them.", "values": {"host_band_gap_eV": 1.26, "p_type_limit_above_valence_band_eV": 0.31, "n_type_limit_below_conduction_band_eV": 0.1, "growth_for_these_limits": "the best for each doping"}, "structure": {"cell": {"a": 6.896, "c": 18.559}, "sites": [["Bi", "4d", "1/3", "2/3", 0.02], ["Bi", "4d", "1/3", "2/3", 0.3137], ["In", "4c", 0, 0, 0.1509], ["S", "6f", 0.2833, 0, 0.25], ["S", "12g", 0.0316, 0.348, 0.9142]], "relaxed_in": "r²SCAN+rVV10", "starting_structure": "a calculated one from the Alexandria database"}, "ground_state": {"method": "r²SCAN+rVV10", "program": "our DFT code", "energy_above_hull_meV_per_atom": 69, "magnetic_order": "none"}, "notes_on_the_results": {"notes": ["Aligned by the mean electrostatic potential, HSE06's valence-band top lies 0.22 eV below r²SCAN+rVV10's, and its conduction-band bottom 0.08 eV above r²SCAN+rVV10's, whose gap is 0.96 eV with the supercell's settings. These values leave out spin–orbit coupling, which narrows the ground state's gap by 0.34 eV. The chemical potentials are bounded by the crystal's competing phases, calculated in our DFT code with r²SCAN+rVV10 at 0 K. Any lower form of its own formula is ignored. These energies put the crystal 69 meV per atom above its competing phases of other formulas, so it is taken as level with them, which narrows the chemical potentials' range or fixes them. No growth is in equilibrium with so unstable a crystal. Its own atoms' chemical potentials are on average 0.07 eV higher than those that are used, and one element's may be many times that, which could shift a limit either way.", "p-type limit: 0.31 eV, counted from the valence-band top into the gap. With the Fermi level there, interstitial In (3+) costs nothing. This is with chemical potentials, counted from the elements at 0 K, of −1.13 eV for Bi, −1.98 eV for In and 0.00 eV for S, in equilibrium with elemental S, solid Bi₂S₃ from the Materials Project and solid BiInS₃ (structure by analogy). The limit depends on how stable solid BiInS₃ really is, for which only a predicted structure was used.", "In that growth, with the Fermi level at the valence-band top, the formation energies, in the order in which the donors would pin it, are −0.93 eV for interstitial In (3+), −0.81 eV for interstitial Bi (3+), −0.08 eV for the S vacancy (2+), 0.14 eV for In on S (5+), 0.40 eV for interstitial In (2+, spin 1/2), 0.46 eV for interstitial Bi (2+, spin 1/2), 0.94 eV for In on S (4+, spin 1/2), 1.32 eV for In on S (3+), 0.96 eV for S on Bi (+), 0.96 eV for S on In (+), 2.25 eV for In on S (2+, spin 1/2), 1.77 eV for interstitial In (+) and 2.88 eV for In on S (+). Interstitial In (3+) has 6 S at 2.64 Å.", "n-type limit: 0.10 eV, counted from the conduction-band bottom into the gap. With the Fermi level there, the Bi vacancy (3−) costs nothing. By HSE06's edges that is too near the edge to tell whether n-type doping is hindered. This is with chemical potentials, counted from the elements at 0 K, of 0.00 eV for Bi, −0.85 eV for In and −0.76 eV for S, in equilibrium with elemental Bi, solid Bi₂S₃ from the Materials Project and solid BiInS₃ (structure by analogy).", "In that growth, with the Fermi level at the conduction-band bottom, the formation energies, in the order in which the acceptors would pin it, are −0.30 eV for the Bi vacancy (3−), −0.13 eV for the In vacancy (3−), 0.87 eV for In on Bi (2−), 1.32 eV for interstitial S (3−, spin 1/2), 0.91 eV for the S vacancy (2−), 0.98 eV for interstitial S (2−), 2.32 eV for In on S (3−), 0.96 eV for Bi on S (−), 1.17 eV for the S vacancy (−, spin 1/2), 2.48 eV for In on S (2−, spin 1/2) and 2.09 eV for In on S (−). Where a defect costs more at a greater charge, by these energies it never takes that charge with the Fermi level in the gap. Around the Bi vacancy (3−), its 6 nearest S (at first 2.75 to 2.90 Å away) move about 0.1 Å inwards.", "Interstitial Bi (5+), interstitial Bi (4+), S on In (3+), S on In (2+), Bi on In (2+), Bi on In (+) and the Bi vacancy (2−) are left out, since each doesn't hold that charge here, and takes electrons from the valence band or from distant atoms. In on Bi (−) is left out, since it doesn't hold that charge here, and gives electrons to the conduction band or to distant atoms. Whether a defect holds a charge was tested only in PBEsol or r²SCAN, so a state that is left out might be held with the Fermi level between r²SCAN's band edge and HSE06's. A hole or an electron in a wide orbital that is made of a band's own states is taken to move with that band's edge from r²SCAN to HSE06. The formation energies above include that change, which is 0.17 eV for interstitial In (+), 0.08 eV for interstitial In (2+, spin 1/2), 0.08 eV for interstitial S (3−, spin 1/2) and 0.17 eV for In on Bi (2−)."]}, "run_times": {"this_property": ["Our DFT code, r²SCAN single point (30 atoms, 36 k-points): 43 s on 4 vCPUs (Intel Xeon Platinum 8259CL).", "Our DFT code, r²SCAN single point (30 atoms, 72 k-points): 13 s on 16 vCPUs (AMD EPYC).", "Our DFT code, r²SCAN single point with band energies, 2 runs (30 atoms, 36 k-points): 11 s (bands at 4 k-points) and 26 s (bands at 48 k-points) on 16 vCPUs (AMD EPYC).", "Our DFT code, HSE06 single point (30 atoms, 36 k-points): 3.1 min on 32 vCPUs (AMD EPYC).", "Our DFT code, r²SCAN single point with band energies (30 atoms, 36 k-points, bands at 4 k-points): 18 s on 4 vCPUs (AMD EPYC 9R45).", "Our DFT code, r²SCAN DFPT Γ-point phonons, permittivity and Born charges with their ground state (30 atoms, 36 k-points, further k-points of its own for the field's response): 11 s on one H100 GPU.", "pydefect, finite-size charge corrections, 90 runs: 2 to 4 s each on 4 vCPUs (Intel Xeon), summing to 3.1 min.", "Its runs, timed or not, include those on the perfect crystal, and any on an element, but not those behind its hull of competing phases."]}}